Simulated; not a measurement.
{"material": "amorphous Ti₀.₆Be₀.₄O₁.₆ on monolayer WS₂", "family": "amorphous insulators on monolayer channels", "design": {"channel": "WS2", "host": "Ti", "guest": "Be", "share": 0.4, "nitrogen": 0}, "what": "one periodic stack of amorphous Ti₀.₆Be₀.₄O₁.₆ and monolayer WS₂, with two interfaces", "formula": "Be20Ti30W12H8O84S24", "method": "A stack is periodic, with one perfect trigonal prismatic sheet of 12 formula units between the two faces of a film of the insulator. The film was melted and quenched alone by the learned potential PET-MAD, with every mass set to 25 u, and four hydrogens on each face, which extra anions balance (two H₂O in an oxide). Restraints kept it within 21 Å, the anions apart, and each hydrogen on an anion near its face. That potential, with D3's dispersion, laid the sheet on the film and set the stack's height. Then r²SCAN+rVV10 relaxed its atoms for up to about eight steps at Γ, and r²SCAN at one other k-point lined up the sheet and the film's middle by the potentials at their atoms. The insulator's edges are medians over 6 cells of the glass alone, which PET-MAD quenched and r²SCAN relaxed. They are from PBE0 with 1/ε∞ of exact exchange, in one snapshot of PET-MAD's zero-point and 300 K vibrations. The sheet is cut from the 2H crystal, as r²SCAN+rVV10 relaxes that. Its edges are the free sheet's in HSE06, each moved as spin–orbit coupling moves r²SCAN's. The code is our DFT code, but for the crystal, the spin–orbit shifts and the glass's ε∞, which are VASP's.", "check_against_measurements": {"summary": "This method failed its check, against 20 barriers for holes by photoemission on MoS₂ and WS₂ of one or more layers. A change of insulator was 1.31 eV off (root mean square), where 0.5 was allowed and predicting no change gives 1.28. The values were 1.0 eV off, and the worst, one each of TiO₂ and ZnO, 2.5 eV. Three changes of channel on silica were 0.95 eV off, against 0.57. Six conduction edges by internal photoemission were from 0.4 eV too low to 1.4 eV too high. These figures are from before hydrogen was tethered to the anions in the melt. The channel's gap, which the barrier for electrons subtracts, is unchecked, as are the density, the permittivity and the bonds.", "properties": {}}, "caveats": ["The barriers rest on the dipoles of the film's faces, which the potential and the assumed amount of hydrogen set, and the standard errors leave that out. The potential feels no long-range field, and nothing keeps a film unpolarised. So a stack's barriers are for the film's middle, between faces whose own can differ by 2 eV. An insulator that is grown on a sheet may meet it quite differently, and its screening of the sheet's gap isn't included.", "A stack has a gap if r²SCAN gives it over 0.3 eV at its one k-point. The others are averaged in, and the mean is unsound if they are the majority.", "By our own rule, a cell is partly crystallised if its cations' strongest Bragg peak is over half a perfect crystal's. Glassy ones have 0.15 to 0.4 of it, and some lie between.", "The hybrid's gaps of these glasses can miss those of real films by about 2 eV either way. Silica's is 9.9 eV against a measured 8.9 (Afanas'ev and Stesmans, 2000).", "The quick quench leaves defects in some films, such as molecules of water, or silicon with under four anions."], "this_stack": {"electron_barrier_ev": 0.527, "hole_barrier_ev": 2.435, "r2scan_gap_at_one_k_point_ev": 1.992}, "mean_of_all_stacks": {"electron_barrier_ev": 0.59, "hole_barrier_ev": 2.372, "percent_with_a_gap": 100.0}, "partly_crystallised": false, "strongest_bragg_peak_of_the_cations": 0.235, "closest_pair_across_without_hydrogen": {"atoms": "S–O", "angstrom": 2.91}, "hydrogens_on_no_anion": 0, "oxygens_with_two_or_more_hydrogens": 1, "quench_ps": 14.7, "structure_from_learned_potential": {"lattice_angstrom": [[10.97, 0.0, 0.0], [-5.485, 9.5, 0.0], [0.0, 0.0, 23.82]], "sites_fractional": [["W", 0.1567, 0.6639, 0.0583], ["S", 0.8239, 0.3317, 0.9922], ["S", 0.8228, 0.3296, 0.1235], ["W", 0.325, 0.9968, 0.0585], ["S", 0.9903, 0.6645, 0.9928], ["S", 0.9902, 0.6643, 0.1242], ["W", 0.1567, 0.1647, 0.0584], ["S", 0.8231, 0.8298, 0.9929], ["S", 0.8235, 0.8318, 0.1242], ["W", 0.3232, 0.4978, 0.0578], ["S", 0.99, 0.1637, 0.9925], ["S", 0.989, 0.1634, 0.1231], ["W", 0.4894, 0.8306, 0.0579], ["S", 0.157, 0.4978, 0.9923], ["S", 0.1568, 0.4968, 0.1236], ["W", 0.4905, 0.3314, 0.058], ["S", 0.1584, 0.9971, 0.9946], ["S", 0.156, 0.9967, 0.1232], ["W", 0.6569, 0.664, 0.0586], ["S", 0.3232, 0.3305, 0.9925], ["S", 0.3235, 0.3322, 0.1231], ["W", 0.8228, 0.9966, 0.0578], ["S", 0.4909, 0.6645, 0.9928], ["S", 0.4895, 0.6641, 0.1237], ["W", 0.6573, 0.164, 0.0571], ["S", 0.3231, 0.8306, 0.9923], ["S", 0.3236, 0.8309, 0.1241], ["W", 0.8236, 0.4975, 0.0583], ["S", 0.4895, 0.164, 0.9922], ["S", 0.4916, 0.1652, 0.1226], ["W", 0.9885, 0.8291, 0.0586], ["S", 0.657, 0.4978, 0.9927], ["S", 0.6564, 0.4969, 0.124], ["W", 0.9898, 0.3307, 0.0579], ["S", 0.6564, 0.9965, 0.9917], ["S", 0.6563, 0.9976, 0.1229], ["O", 0.9205, 0.7975, 0.3729], ["O", 0.4911, 0.5964, 0.7686], ["Ti", 0.3993, 0.1651, 0.5828], ["O", 0.6558, 0.2969, 0.6807], ["Ti", 0.1387, 0.2548, 0.746], ["O", 0.0823, 0.446, 0.6155], ["Ti", 0.0657, 0.9899, 0.8166], ["Be", 0.481, 0.6971, 0.8152], ["O", 0.8435, 0.4645, 0.6031], ["O", 0.9426, 0.8124, 0.7907], ["Ti", 0.6034, 0.0287, 0.514], ["O", 0.7333, 0.5979, 0.5901], ["O", 0.1122, 0.7139, 0.6038], ["O", 0.3195, 0.1634, 0.217], ["Be", 0.5305, 0.6125, 0.7091], ["O", 0.0045, 0.2017, 0.4441], ["O", 0.1507, 0.915, 0.677], ["O", 0.5033, 0.692, 0.6622], ["O", 0.0397, 0.4577, 0.4904], ["O", 0.7194, 0.6081, 0.3081], ["O", 0.4993, 0.0601, 0.2479], ["O", 0.7216, 0.414, 0.4985], ["O", 0.198, 0.3492, 0.5303], ["O", 0.2525, 0.0562, 0.8142], ["O", 0.5822, 0.6941, 0.5657], ["Ti", 0.1484, 0.3147, 0.6045], ["Ti", 0.5055, 0.5167, 0.6075], ["O", 0.0565, 0.0886, 0.3558], ["Ti", 0.7455, 0.4952, 0.6599], ["Ti", 0.8912, 0.0361, 0.301], ["O", 0.4452, 0.5724, 0.8634], ["O", 0.7922, 0.1072, 0.8529], ["O", 0.0213, 0.6191, 0.4074], ["O", 0.2584, 0.995, 0.5344], ["O", 0.261, 0.73, 0.3678], ["O", 0.9066, 0.4642, 0.3203], ["O", 0.0462, 0.2016, 0.2532], ["Ti", 0.3446, 0.0417, 0.4607], ["O", 0.232, 0.6901, 0.6867], ["O", 0.2995, 0.3247, 0.7976], ["Ti", 0.2009, 0.1578, 0.2684], ["Be", 0.4327, 0.8714, 0.8061], ["Ti", 0.625, 0.1261, 0.6432], ["O", 0.3951, 0.102, 0.6527], ["Ti", 0.1379, 0.1363, 0.4229], ["O", 0.2731, 0.0508, 0.3073], ["Ti", 0.1672, 0.4135, 0.465], ["O", 0.0223, 0.9666, 0.2701], ["Ti", 0.1015, 0.7742, 0.5361], ["O", 0.2291, 0.7689, 0.4824], ["Ti", 0.6416, 0.0765, 0.3111], ["O", 0.4881, 0.2256, 0.7759], ["Be", 0.6232, 0.9995, 0.8409], ["O", 0.5751, 0.8587, 0.815], ["O", 0.9632, 0.1403, 0.5734], ["O", 0.8482, 0.3185, 0.4139], ["O", 0.4978, 0.8315, 0.512], ["O", 0.5161, 0.487, 0.3832], ["O", 0.009, 0.9801, 0.8881], ["O", 0.4439, 0.6479, 0.3308], ["Be", 0.2262, 0.0837, 0.6657], ["O", 0.4947, 0.3528, 0.5844], ["Ti", 0.636, 0.6974, 0.3443], ["O", 0.035, 0.611, 0.7804], ["O", 0.2408, 0.1746, 0.7173], ["Be", 0.8568, 0.1808, 0.4152], ["Ti", 0.8711, 0.6236, 0.344], ["O", 0.1661, 0.542, 0.2646], ["O", 0.2664, 0.3218, 0.4212], ["O", 0.3249, 0.7013, 0.8083], ["Be", 0.4087, 0.7695, 0.3485], ["O", 0.0072, 0.8626, 0.58], ["Be", 0.1791, 0.7182, 0.421], ["O", 0.6659, 0.9833, 0.586], ["Ti", 0.8491, 0.081, 0.6457], ["Be", 0.1837, 0.6166, 0.6206], ["Ti", 0.1005, 0.5623, 0.3325], ["O", 0.3017, 0.3382, 0.3002], ["O", 0.8126, 0.2274, 0.6156], ["O", 0.008, 0.1137, 0.7895], ["Ti", 0.8929, 0.4733, 0.4562], ["Ti", 0.8014, 0.7933, 0.5803], ["O", 0.5181, 0.9213, 0.3423], ["Ti", 0.906, 0.6512, 0.7572], ["Ti", 0.3088, 0.8922, 0.687], ["O", 0.0568, 0.7334, 0.3067], ["Ti", 0.9113, 0.0659, 0.5059], ["O", 0.2004, 0.9916, 0.4106], ["O", 0.8202, 0.1079, 0.3544], ["O", 0.6397, 0.7597, 0.4179], ["O", 0.3455, 0.5974, 0.4702], ["O", 0.0748, 0.0503, 0.4955], ["O", 0.3725, 0.9348, 0.7554], ["Ti", 0.498, 0.7949, 0.6051], ["O", 0.8002, 0.8716, 0.5135], ["O", 0.4323, 0.2314, 0.4647], ["Ti", 0.5462, 0.6897, 0.4812], ["O", 0.9347, 0.6396, 0.5124], ["O", 0.5499, 0.134, 0.5626], ["O", 0.557, 0.5285, 0.4909], ["Be", 0.9215, 0.3825, 0.6091], ["O", 0.9126, 0.6725, 0.6795], ["O", 0.8172, 0.893, 0.6409], ["Be", 0.3296, 0.7136, 0.5105], ["O", 0.3146, 0.6802, 0.5777], ["Ti", 0.5803, 0.4124, 0.4459], ["Be", 0.7781, 0.3535, 0.3616], ["O", 0.7399, 0.4841, 0.7492], ["O", 0.4632, 0.9242, 0.6448], ["O", 0.5855, 0.5204, 0.6768], ["O", 0.2072, 0.1395, 0.6031], ["Be", 0.126, 0.025, 0.5556], ["O", 0.7405, 0.8603, 0.3051], ["O", 0.6446, 0.2243, 0.3389], ["O", 0.7487, 0.474, 0.3975], ["Be", 0.3755, 0.0878, 0.2568], ["Ti", 0.339, 0.451, 0.3577], ["O", 0.7637, 0.0917, 0.4739], ["O", 0.7117, 0.0655, 0.6936], ["O", 0.1442, 0.4258, 0.7508], ["O", 0.4945, 0.018, 0.8433], ["O", 0.4924, 0.0216, 0.4535], ["Be", 0.7979, 0.5225, 0.5496], ["Ti", 0.1902, 0.604, 0.7578], ["O", 0.0306, 0.2032, 0.6743], ["O", 0.164, 0.4586, 0.3765], ["Be", 0.0392, 0.7918, 0.6399], ["Be", 0.6163, 0.322, 0.7426], ["Be", 0.4077, 0.4757, 0.8103], ["O", 0.7695, 0.0773, 0.2488], ["Be", 0.3369, 0.2103, 0.7745], ["Be", 0.417, 0.0722, 0.8041], ["O", 0.3214, 0.427, 0.6318], ["Ti", 0.0863, 0.9036, 0.3319], ["H", 0.2617, 0.5824, 0.2519], ["H", 0.0735, 0.2987, 0.2609], ["H", 0.8267, 0.1602, 0.2267], ["H", 0.537, 0.0818, 0.2105], ["H", 0.8277, 0.1045, 0.8898], ["H", 0.3879, 0.5567, 0.8958], ["H", 0.0785, 0.0082, 0.9176], ["H", 0.8585, 0.1002, 0.8264]]}, "structure_after_r2scan": {"lattice_angstrom": [[10.97, 0.0, 0.0], [-5.485, 9.5, 0.0], [0.0, 0.0, 23.82]], "sites_fractional": [["W", 0.1529, 0.6642, 0.0566], ["S", 0.8203, 0.3314, 0.99], ["S", 0.8198, 0.33, 0.1221], ["W", 0.3216, 0.9973, 0.0573], ["S", 0.9863, 0.6642, 0.9906], ["S", 0.9858, 0.6633, 0.1227], ["W", 0.1534, 0.1649, 0.0568], ["S", 0.8187, 0.829, 0.9908], ["S", 0.8195, 0.8309, 0.123], ["W", 0.3196, 0.4976, 0.0562], ["S", 0.9863, 0.1637, 0.9903], ["S", 0.9853, 0.1636, 0.1219], ["W", 0.4857, 0.8305, 0.0565], ["S", 0.1532, 0.4982, 0.9902], ["S", 0.1527, 0.4968, 0.1221], ["W", 0.4863, 0.3309, 0.0565], ["S", 0.1557, 0.9974, 0.9931], ["S", 0.1521, 0.9962, 0.1223], ["W", 0.6532, 0.664, 0.0571], ["S", 0.3197, 0.3306, 0.9904], ["S", 0.3198, 0.3325, 0.1221], ["W", 0.8195, 0.9965, 0.0562], ["S", 0.4875, 0.6651, 0.9912], ["S", 0.4857, 0.6639, 0.1227], ["W", 0.6537, 0.1643, 0.0555], ["S", 0.3196, 0.8307, 0.9907], ["S", 0.3197, 0.8298, 0.1231], ["W", 0.8197, 0.4973, 0.0565], ["S", 0.486, 0.164, 0.9903], ["S", 0.4891, 0.1653, 0.1217], ["W", 0.9851, 0.8295, 0.0569], ["S", 0.6529, 0.4977, 0.9907], ["S", 0.6531, 0.4969, 0.1227], ["W", 0.9864, 0.3306, 0.056], ["S", 0.6527, 0.9964, 0.99], ["S", 0.6527, 0.9974, 0.1217], ["O", 0.9247, 0.7983, 0.3749], ["O", 0.4925, 0.5959, 0.7695], ["Ti", 0.397, 0.1649, 0.5834], ["O", 0.6534, 0.2963, 0.6795], ["Ti", 0.1384, 0.2563, 0.7467], ["O", 0.0824, 0.4447, 0.616], ["Ti", 0.0651, 0.9897, 0.8156], ["Be", 0.4806, 0.6966, 0.8158], ["O", 0.8459, 0.4644, 0.6035], ["O", 0.9385, 0.8154, 0.7867], ["Ti", 0.6032, 0.0293, 0.5147], ["O", 0.7345, 0.5954, 0.5901], ["O", 0.1129, 0.7134, 0.6031], ["O", 0.3219, 0.1661, 0.2171], ["Be", 0.5328, 0.6149, 0.7101], ["O", 0.0045, 0.2008, 0.4456], ["O", 0.1493, 0.9132, 0.6763], ["O", 0.5008, 0.6932, 0.6643], ["O", 0.0442, 0.4587, 0.4912], ["O", 0.7243, 0.6102, 0.3086], ["O", 0.5017, 0.0634, 0.2503], ["O", 0.7256, 0.4106, 0.4992], ["O", 0.2002, 0.348, 0.532], ["O", 0.2521, 0.0549, 0.8144], ["O", 0.5797, 0.6896, 0.5679], ["Ti", 0.1478, 0.3119, 0.6058], ["Ti", 0.5012, 0.5143, 0.6096], ["O", 0.0534, 0.0869, 0.3567], ["Ti", 0.7471, 0.4951, 0.6599], ["Ti", 0.8942, 0.0402, 0.3005], ["O", 0.4393, 0.5699, 0.8639], ["O", 0.7905, 0.1116, 0.8497], ["O", 0.0268, 0.6199, 0.4077], ["O", 0.2589, 0.9961, 0.5345], ["O", 0.2652, 0.7298, 0.3684], ["O", 0.9103, 0.4654, 0.321], ["O", 0.0476, 0.2032, 0.254], ["Ti", 0.3478, 0.0464, 0.4611], ["O", 0.2316, 0.6899, 0.6865], ["O", 0.2992, 0.3243, 0.7974], ["Ti", 0.2036, 0.1595, 0.2683], ["Be", 0.4339, 0.8717, 0.8059], ["Ti", 0.6254, 0.1253, 0.6434], ["O", 0.3918, 0.1022, 0.6532], ["Ti", 0.1351, 0.1352, 0.4235], ["O", 0.2759, 0.0547, 0.308], ["Ti", 0.1737, 0.4159, 0.4666], ["O", 0.0245, 0.9693, 0.271], ["Ti", 0.1026, 0.7735, 0.5353], ["O", 0.232, 0.7671, 0.4833], ["Ti", 0.6433, 0.0778, 0.3129], ["O", 0.4862, 0.2246, 0.7748], ["Be", 0.6233, 0.9999, 0.8409], ["O", 0.5758, 0.8586, 0.8153], ["O", 0.9616, 0.1368, 0.5739], ["O", 0.8537, 0.3198, 0.4142], ["O", 0.5012, 0.8319, 0.5132], ["O", 0.5173, 0.4813, 0.3837], ["O", 0.0079, 0.972, 0.887], ["O", 0.4462, 0.6462, 0.3308], ["Be", 0.2237, 0.0817, 0.6659], ["O", 0.4903, 0.3535, 0.5833], ["Ti", 0.6411, 0.7016, 0.3427], ["O", 0.0375, 0.6172, 0.7814], ["O", 0.2348, 0.1693, 0.7182], ["Be", 0.8589, 0.1811, 0.4161], ["Ti", 0.8769, 0.6264, 0.3442], ["O", 0.1726, 0.539, 0.2676], ["O", 0.2666, 0.3196, 0.4225], ["O", 0.3254, 0.7018, 0.8077], ["Be", 0.4125, 0.7683, 0.3487], ["O", 0.0063, 0.8608, 0.5796], ["Be", 0.1839, 0.7182, 0.4217], ["O", 0.6664, 0.9823, 0.5869], ["Ti", 0.847, 0.0774, 0.6463], ["Be", 0.1843, 0.6154, 0.6206], ["Ti", 0.104, 0.5599, 0.3348], ["O", 0.3029, 0.3394, 0.3009], ["O", 0.8125, 0.2261, 0.616], ["O", 0.009, 0.1173, 0.7912], ["Ti", 0.8966, 0.4732, 0.4571], ["Ti", 0.7984, 0.7889, 0.5805], ["O", 0.524, 0.9196, 0.3441], ["Ti", 0.9059, 0.6523, 0.757], ["Ti", 0.3078, 0.892, 0.6866], ["O", 0.0599, 0.7376, 0.3068], ["Ti", 0.9088, 0.062, 0.5065], ["O", 0.2015, 0.994, 0.4118], ["O", 0.8221, 0.108, 0.3553], ["O", 0.6426, 0.7615, 0.4162], ["O", 0.3522, 0.5969, 0.4717], ["O", 0.0713, 0.046, 0.4963], ["O", 0.372, 0.9335, 0.7549], ["Ti", 0.4981, 0.7944, 0.606], ["O", 0.7914, 0.8652, 0.513], ["O", 0.4366, 0.2353, 0.4654], ["Ti", 0.5577, 0.6962, 0.4816], ["O", 0.9351, 0.6391, 0.5124], ["O", 0.548, 0.1326, 0.5636], ["O", 0.5746, 0.5391, 0.4897], ["Be", 0.9223, 0.3811, 0.6096], ["O", 0.9139, 0.6718, 0.6792], ["O", 0.8151, 0.8893, 0.641], ["Be", 0.3341, 0.7126, 0.511], ["O", 0.3159, 0.6775, 0.5779], ["Ti", 0.587, 0.4154, 0.445], ["Be", 0.783, 0.3549, 0.3624], ["O", 0.7415, 0.4824, 0.7483], ["O", 0.4611, 0.9252, 0.6433], ["O", 0.5877, 0.5233, 0.6773], ["O", 0.2044, 0.1372, 0.6035], ["Be", 0.1241, 0.0216, 0.5561], ["O", 0.7429, 0.8625, 0.3035], ["O", 0.6463, 0.2249, 0.3421], ["O", 0.7555, 0.4773, 0.3985], ["Be", 0.3787, 0.092, 0.2572], ["Ti", 0.343, 0.4504, 0.3589], ["O", 0.7643, 0.0923, 0.4747], ["O", 0.7088, 0.0618, 0.694], ["O", 0.1407, 0.4262, 0.7516], ["O", 0.4937, 0.0178, 0.8429], ["O", 0.4929, 0.0211, 0.4543], ["Be", 0.7998, 0.5207, 0.5497], ["Ti", 0.19, 0.606, 0.7577], ["O", 0.0277, 0.2008, 0.6748], ["O", 0.1686, 0.4591, 0.3791], ["Be", 0.0389, 0.7903, 0.6391], ["Be", 0.6146, 0.3222, 0.7418], ["Be", 0.4069, 0.4751, 0.8108], ["O", 0.7697, 0.0819, 0.2498], ["Be", 0.3338, 0.2075, 0.7748], ["Be", 0.4157, 0.0718, 0.804], ["O", 0.3187, 0.4225, 0.6358], ["Ti", 0.0889, 0.9064, 0.3327], ["H", 0.2688, 0.5706, 0.2572], ["H", 0.0744, 0.3013, 0.2593], ["H", 0.8254, 0.1661, 0.228], ["H", 0.5374, 0.0726, 0.2126], ["H", 0.8305, 0.1452, 0.8864], ["H", 0.3764, 0.5518, 0.8947], ["H", 0.0791, 0.9938, 0.9157], ["H", 0.8622, 0.1029, 0.8272]]}, "definitions": "The barrier for holes is the channel's valence edge less the insulator's, and that for electrons is the insulator's conduction edge less the channel's. By our own rule, the glass's valence edge passes over one filled level for every 20 anions, which in oxides usually puts it 0.2 to 0.7 eV under the highest, and with nitrogen can put it further. Its conduction edge passes over up to as many empty levels that are spread over fewer than ten atoms.", "run_times": ["r²SCAN and HSE06 on the channel in our DFT code, 2 runs (3 to 12 atoms): 22 to 28 s each on 16 vCPUs (AMD EPYC, Intel Xeon).", "melt, quench and vibrations of the glass with PET-MAD, 6 runs (117 atoms): 2,431 to 4,009 s each on 4 vCPUs (AMD EPYC).", "r²SCAN relaxation of the glass in our DFT code, 6 runs (117 atoms): 171 to 417 s each on 16 vCPUs (AMD EPYC).", "levels of the glass in our DFT code, once with HSE06 and twice with dielectric-dependent PBE0, 6 runs (117 atoms): 434 to 1,098 s each on 16 vCPUs (AMD EPYC, Intel Xeon).", "melt and quench of the film with PET-MAD, 16 runs (142 atoms): 2,211 to 3,028 s each on 4 vCPUs (AMD EPYC).", "relaxation of the sheet on the film with PET-MAD and D3, 16 runs (178 atoms): 366 to 1,260 s each on 4 vCPUs (AMD EPYC, Intel Xeon).", "r²SCAN+rVV10 relaxation of the stack in our DFT code, 16 runs (178 atoms): 61 to 103 s each on 16 vCPUs (AMD EPYC, Intel Xeon)."]}